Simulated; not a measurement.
{"formula": "Th3NpN6", "space_group": "R-3", "property": "refractive index and optical absorption", "method": {"name": "r²SCAN by independent particles, moved to HSE06's gap, without excitons, local fields, phonons or spin–orbit coupling", "program": "dft", "known_error": "We have no test on magnets, and in our tests on 54 other crystals with direct gaps over 1.2 eV, it missed the refractive index measured below the gap by 3% on average."}, "notes": ["In a magnet one shift for all transitions is crude, and those within an ion's own shell, which colour many such crystals, are missing. With Np, spin–orbit coupling could lower the edge by anything from almost nothing to about 1.2 eV, and no value from this spectrum is corrected for that. If p, d or f levels of Np form a band edge, spin–orbit coupling mixes them, which can brighten a weak or forbidden transition, though not one that parity forbids. r²SCAN misplaces the f levels of Np, so the transitions from or to them are unreliable.", "Spin–orbit coupling, which is left out, splits a partly filled f shell, and may change the gap and this spectrum markedly.", "The onsets share the error of HSE06's gap. We have no test on such magnets, and in our tests on four magnetic dioxides of actinides HSE06 missed the measured gap by 0.3 eV on average.", "The remaining notes are on the crystal's structure and ground state.", "A partly filled 5f shell has several states in r²SCAN, and a calculation can end in one that is up to 0.1 eV per atom above the lowest, with another gap and another ranking of the magnetic orders.", "The ground state's moments on neptunium are the spins alone, without the orbital moments that spin–orbit coupling brings. The real moments on neptunium, and their order, may be quite different, or they may vanish.", "r²SCAN puts the filled 5f levels of neptunium too high and the empty ones too low, so the real gap may be much wider than r²SCAN's.", "With spin–orbit coupling a gap in r²SCAN is usually too narrow, so it needn't be nearer the real one than the gap without.", "r²SCAN can choose the wrong magnetic order, or give one to a crystal that really has none."], "caution": "The crystal's structure or ground state is in some doubt; see the notes after the results.", "values": {"refractive_index_at_long_wavelengths": 2.74, "electronic_permittivity": 7.5, "refractive_index_at_589_nm": 2.96, "refractive_index_at_589_nm_by_polarisation": {"across c": 3.0, "along c": 2.89}, "birefringence_at_long_wavelengths": 0.079, "birefringence_at_589_nm": 0.113, "abbe_number": null, "onset_of_direct_absorption_at_1_per_μm_eV": 2.83, "onset_above_band_gap_eV": 0.23, "onset_of_direct_absorption_at_10_per_μm_eV": 3.05, "direct_absorption_at_589_nm_per_μm": 0, "efficiency_of_an_ideal_solar_cell_0.5_μm_thick_by_direct_absorption_percent": 6.8}, "structure": {"cell": {"a": 10.056, "c": 11.686}, "sites": [["Th", "18f", 0.0377, 0.2661, 0.2103], ["Np", "3a", 0, 0, 0], ["Np", "3b", 0, 0, 0.5], ["N", "18f", 0.026, 0.179, 0.8813], ["N", "18f", 0.0332, 0.2062, 0.4092]], "relaxed_in": "r²SCAN", "starting_structure": "a calculated one from the Alexandria database"}, "ground_state": {"method": "r²SCAN", "program": "dft", "energy_above_hull_meV_per_atom": 0, "magnetic_order": "ferrimagnetic", "kind_of_order_is_decided_in_this_method": false}, "notes_on_the_results": {"notes": ["Every transition is moved up by 0.82 eV, which makes the least direct gap 2.69 eV, as in HSE06. The band gap in HSE06 is 2.60 eV, and without a phonon or the flip of a spin nothing is absorbed between the two.", "The transition across r²SCAN's least direct gap, at Γ, is forbidden or nearly so: its Kane energy 2|p|²/m is under 0.01 eV. The first transition at that point whose mean Kane energy is 1 eV or more lies 0.89 eV higher.", "The polarisations' onsets lie close together: their spread, from where one reaches 1 per μm to where all do, is 0.01 eV.", "Up to 10 eV, the mean ε₂, smoothed by 0.1 eV, has a peak of 9.3 at 5.8 eV.", "The mean index rises by 0.2414 from 656 to 486 nm, for an Abbe number of 8.1, which doesn't count, since the crystal absorbs at or near those wavelengths.", "Sunlight (AM1.5G) offers 5.1 mA/cm² above the band gap of 2.60 eV, of which a film 500 nm thick on a mirror, with no reflection at its front, absorbs 3.2 by direct transitions. With only the radiative loss of a perfect absorber with that gap, a film's efficiency would be 6.8%.", "The remaining notes are on the crystal's structure and ground state.", "The magnetic order is undecided, since the lowest states are too close to rank with confidence."]}, "run_times": {"this_property": ["HSE06 single point with band energies, 2 runs (20 atoms, 3×3×3 k-mesh, bands at 4 k-points, spin-polarised): 3.3 to 5.0 min each on 16 vCPUs (AMD EPYC).", "PBEsol+U single point, 2 runs (20 atoms, 3×3×3 k-mesh, spin-polarised): 18 to 49 s each on 4 vCPUs.", "PBEsol+U search for the lowest filling of the orbitals (20 atoms, 3×3×3 k-mesh, spin-polarised, light settings): 37 s on 4 vCPUs (Intel Xeon 6975P-C).", "r²SCAN single point with independent-particle optics, 2 runs (20 atoms, 128 k-points, spin-polarised): 29 s (1 k-point for the optics, 127 empty bands) and 39 min (165 empty bands, k·p interpolation between the k-points) on 16 vCPUs.", "Together these used 13 vCPU-hours."]}}